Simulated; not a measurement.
{"formula": "RbAg3Cd(CN)6", "space_group": "P312", "property": "large polarons", "method": {"name": "r²SCAN, by Fröhlich's model and Feynman's solution of it, from the band masses, the Born charges and the vibrations at Γ", "program": "dft", "known_error": "In our tests on six simple semiconductors and halides, the electrons' coupling lay within 20% of the value that follows from measurements in five (listed by Devreese, arXiv:cond-mat/0004497) and was half of it in CuCl (whose measured phonon we took from memory), and holes, edges of d or f bands and compounds of Pb, Bi or Po weren't tested."}, "notes": ["Masses are in electron masses, at the polar phonons' energy from each band edge, and α is the Fröhlich coupling. The model leaves out short-range forces, which can trap a carrier whatever its α.", "The remaining notes are on the crystal's structure and ground state.", "The gap in r²SCAN is typically 20 to 30% too narrow, by our tests."], "caution": "Some of these results are doubtful; see the notes after them.", "structure": {"cell": {"a": 7.054, "c": 8.305}, "sites": [["Rb", "1a", 0, 0, 0], ["Ag", "3k", 0.8179, 0.1821, 0.5], ["Cd", "1c", "1/3", "2/3", 0], ["C", "6l", 0.3496, 0.0219, 0.7085], ["N", "6l", 0.0708, 0.4073, 0.8271]], "relaxed_in": "r²SCAN", "starting_structure": "a calculated one from the Materials Project"}, "values": {"electron_frohlich_coupling": null, "electron_polaron_binding_meV": null, "electron_polaron_mass_m_e": null, "hole_frohlich_coupling": null, "hole_polaron_binding_meV": null, "hole_polaron_mass_m_e": null, "mean_longitudinal_polar_phonon_meV": null}, "ground_state": {"method": "r²SCAN", "program": "dft", "energy_above_hull_meV_per_atom": 313, "magnetic_order": "none"}, "notes_on_the_results": {"notes": ["A polar vibration is so soft that the coupling depends on small errors in the forces. The lowest polar one lies at 30 cm⁻¹, and its kinetic energy is 51% Ag, 18% Rb, 13% N and 10% Cd. Adding (2.5 meV)² to the square of each vibration's energy changes the coupling by more than our limit of 8%.", "ε∞ is 2.80 and ε₀ is 4.81, and 1/ε∞ − 1/ε₀, as a mean over directions, is 0.150. The longitudinal polar modes that screen most lie between 5 and 25 meV. One mean stands for them only roughly. Of all this, only ε∞ counts as a value.", "Electrons, at Γ: the conductivity mass is 0.65, and α uses ⟨√m⟩² = 0.72. Summed over the polar modes, α is 3.52, and with a mean phonon of 19 meV the length √(ħ/2mω) is 16.6 Å. The polaron is bound by 71.9 meV, and its mass is 1.6. With the band's anisotropy, the coupling is taken to add to the polaron's mass as α = 3.91 would in a round band. By direction and band, the masses run from about 0.49 to 1.9 or more, so one mass stands for them only roughly. None of these numbers for the electrons counts as a value, since they rest on that soft vibration.", "Holes, at Γ: the conductivity mass is 1.7, and α uses ⟨√m⟩² = 1.5, over 2 bands. Summed over the polar modes, α is 5.09, and with a mean phonon of 20 meV the length √(ħ/2mω) is 11.4 Å. The polaron is bound by 107 meV, and its mass is 8.0. The bands' mixing, which is left out, would make the polaron heavier. By direction and band, the masses run from about 0.55 to 2.9 or more, so one mass stands for them only roughly. None of these numbers for the holes counts as a value, since they rest on that soft vibration."]}, "run_times": {"this_property": ["r²SCAN DFPT Γ-point phonons, permittivity and Born charges with their ground state (17 atoms, 4×4×4 k-mesh, further k-points of its own for the field's response): 64 s on 16 vCPUs (Intel Xeon).", "r²SCAN single point with band energies (17 atoms, 48 k-points, bands at 56 k-points): 23 s on 16 vCPUs (Intel Xeon).", "Together these used 23 vCPU-minutes."]}}